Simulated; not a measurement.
{"formula": "Zn2SnSiP4", "space_group": "I-4", "property": "relaxed structure and formation energy", "method": {"name": "r²SCAN", "program": "dft", "known_error": "On compounds other than oxides and halides in our tests, it missed measured formation enthalpies by 0.06 eV per atom and volumes by 1.6% on average. Its competing phases and elements may have used any of our builds. Put on one zero, their energies agreed within 0.13 meV per atom in nine of ten, but about one magnetic run in fifty ended in another state."}, "notes": ["A learned potential took the relaxation's first steps, and DFT finished it. No distortion of lower symmetry was looked for, except any that an order of spins or orbitals brings, so the crystal may be unstable against one.", "The values with spin–orbit coupling rest on a further run, with no atom moved. All the others leave it out.", "The hull is built from a list of measured and predicted phases of these elements, in the same method. Most of those were relaxed by a learned potential and then loosely by DFT, which in a few left the potential's cell as it was.", "A label such as Zn1 counts that element's sites, in the structure's order.", "Our list of phases has no other structure of this formula, so none was compared.", "The gap in r²SCAN is typically 20 to 30% too narrow, by our tests."], "values": {"formation_energy_eV_per_atom": -0.331, "energy_above_hull_meV_per_atom": 9, "cohesive_energy_eV_per_atom": 3.38, "band_gap_eV": 1.47, "gap_is_direct": false, "least_direct_gap_eV": 1.76, "density_g_per_cm3": 4.03, "volume_Å3_per_atom": 20.7, "magnetic_order": "none", "formation_energy_with_spin_orbit_eV_per_atom": -0.33, "band_gap_with_spin_orbit_eV": 1.45, "least_direct_gap_with_spin_orbit_eV": 1.74, "dimensions_of_bonding": 3, "is_polar": false, "nearest_neighbours_Å": {"Si–P": 2.26, "Zn–P": 2.36, "Sn–P": 2.51}, "neighbours": {"Zn1": "4 P at 2.36 Å [ZnP₄ tetrahedron, angles 104 to 112°]", "Zn2": "4 P at 2.39 Å [ZnP₄ tetrahedron, angles 106 to 116°]", "Sn": "4 P at 2.51 Å [SnP₄ tetrahedron]", "Si": "4 P at 2.26 Å [SiP₄ tetrahedron]", "P": "1 Si at 2.26 Å, 2 Zn at 2.36 and 2.39 Å and 1 Sn at 2.51 Å"}, "shortest_distances_of_other_pairs_Å": {"Zn–Zn": 3.88, "Zn–Sn": 3.88, "Zn–Si": 3.88, "Sn–Si": 3.88}, "lowest_mixture_of_other_formulas": [{"formula": "ZnSiP2", "space_group": "I-42d", "share_of_atoms": 0.5, "formation_energy_eV_per_atom": -0.404, "structure_is_from": "the Materials Project"}, {"formula": "ZnSnP2", "space_group": "I-42d", "share_of_atoms": 0.5, "formation_energy_eV_per_atom": -0.275, "structure_is_from": "the Materials Project"}], "energy_above_that_mixture_meV_per_atom": 9}, "structure": {"cell": {"a": 5.512, "c": 10.9}, "sites": [["Zn", "2a", 0, 0, 0], ["Zn", "2c", 0, 0.5, 0.25], ["Sn", "2b", 0, 0, 0.5], ["Si", "2d", 0, 0.5, 0.75], ["P", "8g", 0.2284, 0.2482, 0.8667]], "relaxed_in": "r²SCAN", "before_relaxation": {"source": "a calculated one from the Open Quantum Materials Database", "space_group": "I-4", "cell": {"a": 5.545, "c": 10.988}, "sites": [["Zn", "2a", 0, 0, 0], ["Zn", "2c", 0, 0.5, 0.25], ["Sn", "2b", 0, 0, 0.5], ["Si", "2d", 0, 0.5, 0.75], ["P", "8g", 0.2279, 0.2485, 0.8665]]}}, "notes_on_the_results": {"notes": ["Through its 4 P, each Zn shares corners with 4 Zn (Zn–P–Zn 109°), 4 Sn and 4 Si. Through its 4 P, Sn shares corners with 8 Zn and 4 Si. Through its 4 P, Si shares corners with 8 Zn and 4 Sn.", "The formation energy is relative to hcp Zn, grey Sn, diamond Si and black P (measured enthalpies usually start from red P or else from white P, which lies higher).", "No moments survive from a start with parallel spins.", "The band gap is indirect, from Γ to the zone-boundary point k = (0, 0, 1). The least direct gap lies at a point near k = (0, 0, 0.07). Here k is in the reciprocal axes of the conventional cell."]}, "run_times": {"relaxation_and_ground_state": ["The learned potential PET-MAD, first guess at the structure, which DFT may not use (8 atoms): 10 s on 4 vCPUs (Intel Xeon).", "r²SCAN single point, 3 runs (8 atoms): from 4 s (32 k-points) to 13 s (4×4×4 k-mesh, spin-polarised) on 4 vCPUs (Intel Xeon), summing to 24 s.", "r²SCAN relaxation (8 atoms, 4×4×4 k-mesh, 5 steps): 8 s on 4 vCPUs (AMD EPYC).", "r²SCAN single point with band energies, 4 runs (8 atoms, 4×4×4 k-mesh): from 5 s (bands at 31 k-points) to 13 s (bands at 81 k-points) on 4 vCPUs, summing to 34 s.", "r²SCAN+SOC single point with band energies (8 atoms, 32 k-points, bands at 10 k-points): 10 s on 4 vCPUs (AMD EPYC 9R45).", "Together these used 5.7 vCPU-minutes."]}}